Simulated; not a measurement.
{"formula": "Sr3MgGa", "space_group": "Cmcm", "property": "electric field gradients and quadrupole couplings", "method": {"name": "r²SCAN", "program": "dft", "known_error": "In our tests on 74 crystals, 83 quadrupole couplings of various elements lay typically 10% from the measured ones, and within 25% four times in five, though small ones can be far off."}, "notes": ["The gradients are for atoms at rest. Vzz is the tensor's principal value of largest size. A coupling is the size of eQVzz/h, for the isotope's tabulated quadrupole moment Q (Stone, IAEA, INDC(NDS)-0833, 2021). A site's number counts its element's sites in the structure's order."], "caution": "Some of these results are doubtful; see the notes after them.", "values": {"sites": {"Sr1": {"Vzz_1e21_V_per_m2": -1.42, "asymmetry": 0.04, "isotope": "87Sr", "quadrupole_coupling_size_MHz": 10.4, "highest_NQR_line_MHz": 1.74}, "Sr2": {"Vzz_1e21_V_per_m2": 1.06, "asymmetry": 0.04, "isotope": "87Sr", "quadrupole_coupling_size_MHz": 7.82, "highest_NQR_line_MHz": 1.3}, "Sr3": {"Vzz_1e21_V_per_m2": 1.33, "asymmetry": 0.13, "isotope": "87Sr", "quadrupole_coupling_size_MHz": 9.84, "highest_NQR_line_MHz": 1.64}, "Mg": {"Vzz_1e21_V_per_m2": -0.21, "asymmetry": 0.05, "isotope": "25Mg", "quadrupole_coupling_size_MHz": 1.01, "highest_NQR_line_MHz": 0.303}, "Ga": {"Vzz_1e21_V_per_m2": 1.15, "asymmetry": 0.28, "Vzz_axis": "along b", "isotope": "69Ga", "quadrupole_coupling_size_MHz": 4.74, "highest_NQR_line_MHz": 2.4}}}, "structure": {"cell": {"a": 5.731, "b": 22.403, "c": 5.727}, "sites": [["Sr", "4c", 0, 0.0755, 0.25], ["Sr", "4c", 0, 0.2498, 0.25], ["Sr", "4c", 0, 0.4247, 0.25], ["Mg", "4c", 0, 0.6627, 0.25], ["Ga", "4c", 0, 0.839, 0.25]], "relaxed_in": "r²SCAN", "starting_structure": "a calculated one from the Alexandria database"}, "ground_state": {"method": "r²SCAN", "program": "dft", "energy_above_hull_meV_per_atom": 65, "magnetic_order": "none"}, "notes_on_the_results": {"notes": ["By Löwdin's projections, Ga's p orbital along the axis of Vzz holds 0.85 electrons, and the two across it 0.87 each on average. These counts move charge from anions to cations, so they compare only between sites with like neighbours, and to about 0.03 electron. In our tests an imbalance of under 0.2 electron followed the gradient poorly.", "At Sr1, Sr2, Sr3 and Mg, a coarser mesh of k-points may change the gradient by up to a quarter, or by 0.04 × 10²¹ V/m² where it is small."]}, "run_times": {"this_property": ["r²SCAN single point with electric field gradients, 2 runs (10 atoms): 16 s (512 k-points) and 24 s (1,050 k-points) on 16 vCPUs (AMD EPYC).", "r²SCAN single point (10 atoms, 280 k-points): 22 s on 4 vCPUs (AMD EPYC).", "Together these used 12 vCPU-minutes."]}}